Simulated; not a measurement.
{"material": "amorphous SiO₂/largely crystalline HfO₂ with an oxide layer of Pb", "family": "dipole layers between amorphous silica and largely crystalline hafnia", "design": {"dopant": "Pb", "codopant": null, "share": 50}, "added_cations_1e14_per_cm2": {"Pb": 7.26}, "method": "Learned potentials made this structure. NEP89 quenched the two films, and PET-MAD relaxed them, and then, with every mass set to 25 u, melted the middle of the stack at 5000 K, held it at 3200 K for 4.5 ps, cooled it to 1400 K in 9 ps and then to 100 K, and relaxed it. r²SCAN at 500 eV (PAW, Γ point, dipole correction) then relaxed it for up to 12 steps, towards 0.12 eV/Å. Atoms tagged 0 stayed where the potentials put them, and those tagged 2 moved as one body. The undoped stacks' and crystalline oxides' values were calculated beforehand in the DFT code, with the same PAW files. A threshold shift is the vacuum step of a blank, which is the same stack with a layer of HfO₂, less this stack's.", "check_against_measurements": "This method missed its check: for six elements, differences between mean shifts were 0.32 V off, where 0.25 was allowed and predicting no change gives 0.44. That supports a large change's direction, and not its size. The other quantities are unchecked. No measured shift was compared for Pb.", "limits": "There is no silicon channel, gate metal or fixed charge, and the layer was put at the interface by hand. The potentials have no explicit long-range electrostatics. PET-MAD's energies favour large dipoles more than r²SCAN's do, so it probably exaggerates differences between layers. The slab's free faces can set its gap. The melt's height is fixed by an assumed volume for each oxide, which the added thickness mostly repeats.", "note": "This is one small glass. Its step scatters from glass to glass by 0.6 to 1.2 V, depending on the layer, so only the mean of many is a prediction. A state's shares are as the DFT code divides it among the atoms, and another division would give other shares.", "zero_of_the_shifts": "The blank only adds HfO₂ to HfO₂, which should shift nothing, yet its vacuum step lies 0.26 ± 0.05 V from that of the stack with no layer, for an unknown cause. So the zero of these shifts is unsure by about that much, and those from the blank were mostly more negative than the measured ones.", "threshold_shift_of_all_cells_V": {"mean": -0.876, "standard_error": 0.071, "cells": 128, "mean_from_the_stack_with_no_layer": -0.611}, "r2SCAN": {"vacuum_step_hafnia_less_silica_eV": -0.144, "slab_gap_eV": 3.096, "highest_filled_state_shares": {"O": 0.67, "Si": 0.0, "Hf": 0.06, "Pb": 0.27}, "lowest_empty_state_shares": {"O": 0.43, "Si": 0.04, "Hf": 0.01, "Pb": 0.52}, "threshold_shift_V": -2.241, "largest_force_left_eV_per_angstrom": 0.442, "dopants": {"Pb": {"effective_coordination_number": 3.46, "oxygen_bond_angstrom": 2.366, "share_of_its_oxygens_on_Si": 0.48, "share_of_its_oxygens_on_Hf": 0.7}}, "Si_O_Si_bridges": 41, "oxygens_on_one_Si": 14, "O_O_bonds": 0}, "structure_from_the_learned_potentials": {"cell_angstrom": [10.5, 10.5, 30.0], "elements": "O Si Si Si O O O Si O O O Si Si O Si O Si Si Si O Si O O Si O O O Si Si O O O O O Si O O Si O O Si O O O O Si O O Si O O O O Si O Si O O O Si Si O O Si O O O O O O O O Hf O O Hf O O O O Hf O O Hf Hf O Hf O O O Hf O Hf O O O O O Hf O Hf O O O Hf O O Hf O O Hf Hf O O Hf O O O O Hf Hf O O O O Hf O Hf O O Hf O O O Hf O O O Hf O Hf O O Hf O Pb O O O Pb O Pb O O Pb Pb Pb O Pb Pb", "tags": "1110001111100100011011100101100111000101100000110010101100000111001000012121221112122112221111122121211122121111212222112211112222121122222211211111111111111111", "positions_angstrom": [[5.04, 9.271, 14.004], [4.093, 4.194, 11.694], [6.303, 7.495, 9.343], [1.159, 3.825, 6.162], [6.919, 7.622, 6.178], [6.469, 1.469, 6.4], [10.063, 4.165, 10.101], [8.904, 3.602, 11.112], [10.0, 0.138, 13.133], [7.494, 0.251, 11.353], [5.525, 8.728, 10.09], [8.874, 3.632, 6.488], [10.361, 4.846, 8.663], [2.17, 6.031, 15.675], [3.841, 4.795, 5.966], [1.033, 4.197, 7.749], [7.846, 0.888, 7.077], [7.206, 1.192, 10.091], [4.749, 10.181, 9.996], [4.77, 3.497, 5.567], [6.868, 5.754, 11.927], [10.11, 0.727, 10.53], [2.526, 9.756, 13.291], [8.081, 8.376, 7.062], [1.217, 0.791, 8.399], [5.594, 4.801, 11.996], [1.856, 8.238, 7.58], [3.606, 9.838, 14.565], [0.645, 10.381, 9.603], [8.982, 2.022, 6.781], [10.392, 9.069, 9.032], [2.965, 5.144, 12.363], [5.104, 6.702, 15.361], [6.948, 6.895, 13.065], [2.26, 1.358, 7.297], [3.602, 4.779, 7.565], [3.718, 9.927, 8.79], [10.438, 1.265, 12.054], [2.317, 4.683, 5.374], [7.75, 2.709, 10.386], [2.478, 0.044, 11.887], [7.567, 8.204, 8.621], [1.594, 2.268, 6.148], [10.159, 4.002, 5.536], [4.715, 6.122, 5.645], [6.066, 3.047, 6.45], [3.971, 2.81, 12.532], [5.609, 1.027, 9.774], [0.318, 7.854, 8.056], [0.245, 6.421, 8.829], [1.68, 9.752, 10.701], [8.157, 9.908, 6.521], [1.57, 1.39, 12.127], [4.162, 3.597, 8.508], [9.699, 2.682, 12.216], [5.356, 5.167, 15.965], [7.372, 3.883, 5.926], [3.384, 2.216, 8.109], [7.768, 0.681, 8.663], [3.17, 9.232, 7.413], [5.41, 7.195, 6.654], [4.007, 3.975, 10.062], [6.872, 6.539, 10.488], [9.55, 9.684, 14.432], [5.585, 6.609, 8.169], [2.811, 0.039, 6.52], [3.994, 0.059, 11.375], [9.612, 7.793, 6.935], [8.996, 4.578, 7.81], [4.389, 8.449, 6.723], [5.712, 3.369, 8.022], [10.432, 8.373, 14.569], [4.268, 10.486, 24.197], [9.475, 0.007, 15.818], [5.74, 10.487, 22.812], [5.736, 2.161, 19.386], [2.975, 8.744, 24.57], [8.26, 6.986, 22.618], [8.38, 9.446, 18.519], [4.417, 8.62, 17.814], [7.895, 3.354, 16.893], [8.263, 3.486, 22.619], [1.005, 10.29, 18.591], [4.268, 3.487, 24.2], [6.852, 5.24, 23.104], [6.921, 8.802, 20.76], [3.415, 7.177, 16.86], [5.735, 6.988, 22.81], [0.169, 1.736, 24.62], [0.168, 8.738, 24.623], [6.43, 8.118, 14.653], [1.933, 5.163, 20.889], [5.774, 5.441, 19.441], [6.899, 1.72, 20.939], [9.887, 6.639, 19.41], [3.014, 10.488, 22.612], [5.416, 8.736, 24.625], [1.78, 8.72, 20.981], [9.52, 3.486, 24.201], [4.527, 6.866, 20.038], [1.601, 5.241, 23.098], [1.694, 3.368, 18.643], [4.711, 3.861, 20.222], [2.926, 8.708, 15.519], [1.605, 1.739, 23.097], [0.484, 6.99, 22.807], [4.607, 3.971, 15.168], [6.855, 1.737, 23.105], [1.691, 1.695, 21.006], [9.638, 1.224, 20.625], [6.174, 8.713, 18.52], [8.388, 7.224, 20.457], [5.74, 3.488, 22.813], [7.192, 5.458, 20.915], [1.604, 8.739, 23.096], [0.489, 10.488, 22.807], [0.166, 5.238, 24.623], [5.413, 5.238, 24.626], [4.693, 5.52, 17.466], [2.754, 3.264, 20.327], [9.518, 6.988, 24.2], [8.266, 10.481, 22.62], [3.803, 1.744, 19.179], [3.811, 0.851, 15.036], [7.085, 6.93, 18.791], [0.696, 10.409, 20.513], [3.012, 3.489, 22.616], [9.522, 10.485, 24.199], [8.226, 5.24, 24.574], [8.229, 1.739, 24.575], [7.903, 0.289, 17.001], [2.972, 5.243, 24.569], [6.802, 9.001, 16.491], [7.051, 1.804, 15.97], [6.853, 8.737, 23.103], [3.008, 6.997, 22.614], [0.487, 3.49, 22.808], [2.976, 1.74, 24.569], [4.265, 6.989, 24.198], [5.416, 1.737, 24.626], [2.62, 6.991, 20.394], [6.645, 3.749, 18.513], [8.226, 8.737, 24.576], [8.068, 0.016, 20.32], [6.934, 4.899, 16.001], [9.205, 3.369, 20.478], [8.217, 4.834, 11.9], [9.713, 3.703, 16.495], [8.35, 1.771, 18.276], [8.451, 8.862, 11.642], [9.58, 9.096, 20.709], [0.614, 5.044, 17.538], [8.03, 9.245, 13.953], [2.17, 7.113, 18.433], [2.515, 3.823, 14.167], [1.718, 7.288, 13.82], [2.286, 1.363, 17.496], [6.27, 0.256, 18.767], [5.556, 1.975, 13.972], [10.438, 8.341, 17.816]]}, "structure_after_r2SCAN": {"cell_angstrom": [10.5, 10.5, 30.0], "elements": "O Si Si Si O O O Si O O O Si Si O Si O Si Si Si O Si O O Si O O O Si Si O O O O O Si O O Si O O Si O O O O Si O O Si O O O O Si O Si O O O Si Si O O Si O O O O O O O O Hf O O Hf O O O O Hf O O Hf Hf O Hf O O O Hf O Hf O O O O O Hf O Hf O O O Hf O O Hf O O Hf Hf O O Hf O O O O Hf Hf O O O O Hf O Hf O O Hf O O O Hf O O O Hf O Hf O O Hf O Pb O O O Pb O Pb O O Pb Pb Pb O Pb Pb", "tags": "1110001111100100011011100101100111000101100000110010101100000111001000012121221112122112221111122121211122121111212222112211112222121122222211211111111111111111", "positions_angstrom": [[5.067, 9.016, 13.859], [4.143, 4.081, 11.687], [6.315, 7.469, 9.333], [1.159, 3.825, 6.162], [6.919, 7.622, 6.178], [6.469, 1.469, 6.4], [10.096, 4.119, 10.081], [8.954, 3.528, 11.099], [10.037, 0.159, 13.187], [7.538, 0.126, 11.336], [5.516, 8.669, 10.091], [8.874, 3.632, 6.488], [10.361, 4.846, 8.663], [2.474, 5.796, 15.316], [3.841, 4.795, 5.966], [1.033, 4.197, 7.749], [7.846, 0.888, 7.077], [7.233, 1.111, 10.12], [4.758, 10.131, 10.006], [4.77, 3.497, 5.567], [6.915, 5.671, 11.834], [10.137, 0.725, 10.55], [2.549, 9.735, 13.315], [8.081, 8.376, 7.062], [1.217, 0.791, 8.399], [5.612, 4.775, 11.978], [1.856, 8.238, 7.58], [3.694, 9.632, 14.522], [0.655, 10.378, 9.613], [8.982, 2.022, 6.781], [10.392, 9.069, 9.032], [2.988, 4.968, 12.382], [5.349, 6.363, 15.117], [7.094, 6.86, 12.9], [2.26, 1.358, 7.297], [3.602, 4.779, 7.565], [3.718, 9.927, 8.79], [10.484, 1.236, 12.08], [2.317, 4.683, 5.374], [7.788, 2.624, 10.42], [2.501, 0.007, 11.906], [7.567, 8.204, 8.621], [1.594, 2.268, 6.148], [10.159, 4.002, 5.536], [4.715, 6.122, 5.645], [6.066, 3.047, 6.45], [4.098, 2.661, 12.43], [5.631, 0.971, 9.809], [0.318, 7.854, 8.056], [0.245, 6.421, 8.829], [1.692, 9.739, 10.703], [8.157, 9.908, 6.521], [1.615, 1.366, 12.13], [4.162, 3.597, 8.508], [9.758, 2.663, 12.228], [5.677, 4.854, 15.762], [7.372, 3.883, 5.926], [3.384, 2.216, 8.109], [7.768, 0.681, 8.663], [3.17, 9.232, 7.413], [5.41, 7.195, 6.654], [4.015, 3.975, 10.05], [6.904, 6.441, 10.394], [9.693, 9.438, 14.254], [5.585, 6.609, 8.169], [2.811, 0.039, 6.52], [4.014, -0.033, 11.392], [9.612, 7.793, 6.935], [8.996, 4.578, 7.81], [4.389, 8.449, 6.723], [5.712, 3.369, 8.022], [10.497, 8.13, 13.917], [4.755, 10.054, 23.95], [9.757, -0.593, 15.802], [6.228, 10.056, 22.565], [6.235, 1.758, 19.102], [3.463, 8.312, 24.322], [8.748, 6.554, 22.37], [8.865, 9.224, 18.247], [4.579, 8.288, 17.62], [8.133, 2.914, 16.592], [8.751, 3.055, 22.372], [1.456, 9.954, 18.324], [4.755, 3.055, 23.952], [7.34, 4.808, 22.856], [7.364, 8.341, 20.615], [3.669, 6.829, 16.642], [6.223, 6.556, 22.562], [0.656, 1.304, 24.373], [0.656, 8.306, 24.375], [6.511, 7.934, 14.532], [2.477, 4.78, 20.695], [6.229, 5.049, 19.23], [7.33, 1.316, 20.706], [10.251, 5.673, 19.4], [3.502, 10.056, 22.364], [5.903, 8.304, 24.378], [2.23, 8.306, 20.709], [10.007, 3.055, 23.953], [5.046, 6.7, 19.736], [2.089, 4.809, 22.851], [2.043, 3.152, 18.533], [5.176, 3.507, 20.021], [3.036, 8.457, 15.426], [2.093, 1.307, 22.849], [0.971, 6.558, 22.56], [4.83, 3.65, 15.072], [7.343, 1.305, 22.858], [2.153, 1.262, 20.733], [10.035, 0.764, 20.216], [6.22, 8.182, 18.599], [8.877, 6.737, 20.226], [6.227, 3.056, 22.565], [7.623, 5.002, 20.682], [2.092, 8.308, 22.848], [0.976, 10.057, 22.559], [0.654, 4.806, 24.375], [5.901, 4.806, 24.378], [5.075, 5.258, 17.267], [3.223, 2.88, 20.107], [10.005, 6.556, 23.952], [8.753, 10.049, 22.372], [4.251, 1.494, 18.789], [4.029, 0.6, 15.066], [7.52, 6.593, 18.592], [1.117, 10.005, 20.263], [3.5, 3.058, 22.368], [10.01, 10.053, 23.951], [8.714, 4.808, 24.326], [8.716, 1.308, 24.327], [7.966, -0.222, 16.76], [3.46, 4.811, 24.322], [6.912, 8.575, 16.406], [7.525, 1.334, 15.517], [7.341, 8.306, 22.855], [3.496, 6.565, 22.366], [0.975, 3.058, 22.56], [3.464, 1.308, 24.321], [4.752, 6.557, 23.95], [5.904, 1.305, 24.378], [3.1, 6.608, 20.175], [6.978, 3.482, 18.202], [8.714, 8.305, 24.328], [8.431, -0.44, 20.088], [7.244, 4.515, 15.668], [9.63, 3.003, 20.214], [8.259, 4.768, 11.85], [9.986, 3.129, 16.71], [8.083, 1.351, 18.063], [8.522, 8.706, 11.601], [10.041, 8.579, 20.345], [0.818, 4.794, 17.512], [8.098, 9.143, 13.921], [2.546, 6.553, 18.255], [2.652, 3.668, 14.263], [2.019, 7.09, 13.494], [2.555, 1.233, 17.251], [6.497, -0.338, 18.772], [5.684, 1.71, 13.806], [10.773, 8.299, 17.465]]}, "run_times": ["melt and quench of 2 cells with the learned potential PET-MAD, 64 runs (160 atoms): 1,930 to 5,071 s each on 4 vCPUs (AMD EPYC, Intel Xeon).", "r²SCAN relaxation, 128 runs (160 atoms): 90 to 915 s each on 16 vCPUs (AMD EPYC, Intel Xeon).", "HSE06 single point, 4 runs (160 atoms): 415 to 471 s each on 16 vCPUs (AMD EPYC)."]}